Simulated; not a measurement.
{"formula": "YAgTe2", "space_group": "P2_1/c", "property": "electric field gradients and quadrupole couplings", "method": {"name": "r²SCAN+rVV10", "program": "dft", "known_error": "In our tests on 74 crystals, 83 quadrupole couplings of various elements lay typically 10% from the measured ones, and within 25% four times in five, though small ones can be far off."}, "notes": ["The gradients are for atoms at rest. Vzz is the tensor's principal value of largest size. A site's number counts its element's sites in the structure's order.", "Spin–orbit coupling is left out, which can move the gradients at and beside Te. In our tests it moved some heavy elements' by next to nothing, and Bi's in Bi₂Se₃ by over half.", "The remaining notes are on the crystal's structure and ground state.", "r²SCAN+rVV10 puts Cu's and Ag's filled d levels too high, so such a compound's gap is typically 0.6 to 1.1 eV too narrow, and can close.", "With spin–orbit coupling a gap in r²SCAN+rVV10 is usually too narrow, so it needn't be nearer the real one than the gap without."], "caution": "Some of these results are doubtful; see the notes after them.", "values": {"sites": {"Ag": {"Vzz_1e21_V_per_m2": -4.7, "asymmetry": 0.32, "Vzz_axis": "at 22° to its shortest bond (to Te)"}, "Y": {"Vzz_1e21_V_per_m2": 3.81, "asymmetry": 0.47}, "Te1": {"Vzz_1e21_V_per_m2": -22.4, "asymmetry": 0.89}, "Te2": {"Vzz_1e21_V_per_m2": 10.2, "asymmetry": 0.66}}}, "structure": {"cell": {"a": 9.191, "b": 6.198, "c": 8.689, "beta": 91.95}, "sites": [["Ag", "4e", 0.0939, 0.0438, 0.3773], ["Y", "4e", 0.3764, 0.7369, 0.3682], ["Te", "4e", 0.1482, 0.7016, 0.6091], ["Te", "4e", 0.3825, 0.2412, 0.3722]], "relaxed_in": "r²SCAN+rVV10", "starting_structure": "a calculated one from the Open Quantum Materials Database"}, "ground_state": {"method": "r²SCAN+rVV10", "program": "dft", "energy_above_hull_meV_per_atom": 56, "magnetic_order": "none"}, "notes_on_the_results": {"notes": ["By Löwdin's projections, Ag's d orbitals hold 9.89 electrons, and dxy + dx²−y² − (dxz + dyz)/2 − dz² is +0.04, with z along the axis of Vzz. These counts move charge from anions to cations, so they compare only between sites with like neighbours, and to about 0.03 electron. A positive imbalance makes Vzz more positive, but uneven p orbitals, which aren't counted, often outweigh it.", "Where the asymmetry is near 1, Vzz's sign and axis say little.", "The remaining notes are on the crystal's structure and ground state.", "Another structure of this formula, one from the Materials Project in space group P-42_1m, lies 54 meV per atom below the crystal."]}, "run_times": {"this_property": ["r²SCAN+rVV10 single point with electric field gradients (16 atoms, 72 k-points): 22 s on 16 vCPUs (Intel Xeon).", "r²SCAN+rVV10 single point (16 atoms, 72 k-points): 26 s on 16 vCPUs (Intel Xeon).", "Together these used 13 vCPU-minutes."]}}